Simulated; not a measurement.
{"formula": "TbInO3", "space_group": "P6_3cm", "property": "relaxed structure and ground state", "method": {"name": "PBE0", "program": "our DFT code", "in_general": "The crystal is relaxed with density functional theory in our DFT code, a plane-wave PAW code, using PBE0, a hybrid functional with a quarter of exact exchange, with spin. DFT starts from a learned potential's guess (PET-MAD or PET-OMat) where that lies near the starting structure, and from the starting structure too where the guess goes far. A few collinear magnetic orders are tried wherever a moment survives, and the relaxation keeps the starting symmetry unless such an order lowers it. All this is at 0 K, for perfectly ordered crystals, without zero-point energy, spin–orbit coupling, a Hubbard U or long-range dispersion forces. Here r²SCAN relaxes each crystal first and searches its magnetic orders. PBE0 then relaxes it again on a coarser k-mesh, and its energy is corrected to the usual mesh by the change that r²SCAN shows between the two. In HSE06, where we tested it, that leaves an error of about 2 meV per atom in an insulator, and up to 20 in a metal. Where both functionals give a crystal no moments and a gap of over 0.15 eV, and r²SCAN shows that the coarser mesh displaces its structure, that is corrected in the same way.", "caveats": ["Here k is in the reciprocal axes of the conventional cell. PBE0 is meant for wide gaps. In our tests, those that it put under 5 eV were 0.5 eV too wide on average, though ZnO's and AgCl's were a little too narrow.", "Holding 4f in the core can leave false steps in formation energy against La and Lu, which keep it in the valence. We haven't measured them in PBE0. A frozen 4f shell overstates the lanthanides' contraction. In our r²SCAN tests against measured cells, insulators' volumes were typically 2% too large with Pr or Nd and 1 to 2% too small with Dy to Tm, against 0.5% too large with Y, La or Lu.", "Tb's filled 4f level can really lie above the anions' bands, and narrow the gap greatly. Tb₂O₃'s measured optical gap is 3.8 eV (quoted by Gillen et al., arXiv:1208.0503), while in our test HSE06 gave 5.1 with that shell frozen.", "Our PAW files hold the 4f electrons of Tb in the core, as those of a trivalent ion, so its 4f moments and levels are left out unless a method treats that shell by name."]}, "notes": ["Tb is calculated as trivalent, with its 4f electrons held in the core, so their moment and levels are left out. Its PAW file is pslibrary's, regenerated by Quantum ESPRESSO 7.5's atomic code with an added f projector that was set by agreement with VASP."], "values": {"volume_Å3_per_atom": 14.09, "density_g_per_cm3": 7.59, "band_gap_eV": 4.27, "least_direct_gap_eV": 4.53, "magnetic_order_without_4f_moments": "none"}, "structure": {"cell": {"a": 6.309, "c": 12.258}, "sites": [["Tb", "2a", 0, 0, 0], ["Tb", "4b", "1/3", "2/3", 0.0366], ["In", "6c", 0.3335, 0, 0.2707], ["O", "2a", 0, 0, 0.3016], ["O", "4b", "1/3", "2/3", 0.2437], ["O", "6c", 0.3063, 0, 0.1002], ["O", "6c", 0.3616, 0, 0.4396]], "relaxed_in": "PBE0", "starting_structure": "a measured one from the Crystallography Open Database", "before_relaxation": {"space_group": "P6_3cm", "cell": {"a": 6.309, "c": 12.307}, "sites": [["Tb", "2a", 0, 0, 0], ["Tb", "4b", "1/3", "2/3", 0.0321], ["In", "6c", 0.334, 0, 0.2688], ["O", "2a", 0, 0, 0.3], ["O", "4b", "1/3", "2/3", 0.246], ["O", "6c", 0.317, 0, 0.1001], ["O", "6c", 0.3654, 0, 0.4367]]}}, "measured": ["Measured at an unlisted temperature: a = 6.309 Å and c = 12.307 Å (Min et al., Crystals, 2023; COD 1568586). The relaxed volume is 0.4% smaller. In the measured cell, the relaxed fractional coordinates put every atom within 0.07 Å of its measured place."], "notes_on_the_results": {"notes": ["Relaxed TbInO₃: space group P6_3cm, 30 atoms in the primitive cell, 14.09 Å³ per atom, 7.59 g/cm³", "Neighbours: Tb1 and Tb2 have 7 O at 2.29 to 2.54 Å. In has 5 O at 2.08 to 2.14 Å [InO₅ trigonal bipyramid]. O1 and O2 have 3 In at 2.13 to 2.14 Å and 1 Tb at 2.43 to 2.54 Å. O3 and O4 have 1 In at 2.08 to 2.10 Å and 3 Tb at 2.29 to 2.40 Å. The shortest Tb–In distance is 3.51 Å, In–In 3.64 Å and Tb–Tb 3.64 Å.", "Formation energy: −2.697 eV per atom, from hcp Tb (space group P6_3/mmc), tetragonal In (space group I4/mmm) and O₂ molecules.", "Holding 4f in the core can leave false steps in formation energy against La and Lu, which keep it in the valence. We haven't measured them in PBE0. A frozen 4f shell overstates the lanthanides' contraction. In our r²SCAN tests against measured cells, insulators' volumes were typically 2% too large with Pr or Nd and 1 to 2% too small with Dy to Tm, against 0.5% too large with Y, La or Lu. Tb's filled 4f level can really lie above the anions' bands, and narrow the gap greatly. Tb₂O₃'s measured optical gap is 3.8 eV (quoted by Gillen et al., arXiv:1208.0503), while in our test HSE06 gave 5.1 with that shell frozen.", "Magnetism: no moments. Tb's 4f moment is left out, since its 4f electrons are held in the core.", "r²SCAN had relaxed the crystal to 14.12 Å³ per atom.", "Band gap (PBE0): 4.27 eV, indirect, from a point near k = (0.38, 0, 0) to Γ. The least direct gap is 4.53 eV, at Γ. On this structure r²SCAN's gap is 2.63 eV, and its least direct gap is 2.82 eV. Here k is in the reciprocal axes of the conventional cell. PBE0 is meant for wide gaps. In our tests, those that it put under 5 eV were 0.5 eV too wide on average, though ZnO's and AgCl's were a little too narrow."]}, "run_times": {"this_calculation": ["The learned potential PET-OMat, first guess at the structure, which DFT may not use (30 atoms): 9 s on 4 vCPUs (AMD EPYC).", "Our DFT code, r²SCAN single point, 4 runs (30 atoms): from 11 s (18 k-points) to 27 s (108 k-points) on 4 vCPUs (AMD EPYC), summing to 83 s.", "Our DFT code, r²SCAN relaxation (30 atoms, 32 k-points, 5 steps): 8 s on 16 vCPUs (AMD EPYC).", "Our DFT code, PBE0 relaxation (30 atoms, 18 k-points, 5 steps): 12 min on 16 vCPUs (AMD EPYC).", "Our DFT code, r²SCAN single point with band energies (30 atoms, 32 k-points, bands at 40 k-points): 19 s on 16 vCPUs (AMD EPYC).", "Our DFT code, r²SCAN single point with band energies (30 atoms, 32 k-points, bands at 13 k-points): 20 s on 4 vCPUs (AMD EPYC).", "Our DFT code, PBE0 single point with band energies (30 atoms, 32 k-points, bands at 1 k-point): 1.9 min on 16 vCPUs (AMD EPYC).", "Together these used 4.1 vCPU-hours."]}}